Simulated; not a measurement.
{"formula": "ZrIr3Al2", "space_group": "P4/mmm", "property": "plasma frequency and Fermi velocity", "method": {"name": "r²SCAN", "program": "The DFT code and BoltzTraP2 26.3.1", "known_error": "In our tests on 28 metals, its plasma frequencies missed the measured ones by 13% in the median and were mostly too high, most of all in the magnets Fe and FeSn, at 1.7 and 2.6 times the measured."}, "notes": ["BoltzTraP2 interpolated the bands from 225 irreducible k-points. The sums over the Fermi surface are at 300 K, without spin–orbit coupling. The plasma frequency is Drude's, unscreened. All electrons are taken to have one mean free path λ, which isn't calculated. Correlations that make electrons heavier are left out."], "structure": {"cell": {"a": 2.978, "c": 10.005}, "sites": [["Zr", "1a", 0, 0, 0], ["Ir", "1d", 0.5, 0.5, 0.5], ["Ir", "2h", 0.5, 0.5, 0.196], ["Al", "2g", 0, 0, 0.3452]], "relaxed_in": "r²SCAN", "starting_structure": "a calculated one from the Alexandria database"}, "values": {"plasma_frequency_eV": 5.86, "rms_fermi_velocity_1e5_m_per_s": 8.61, "resistivity_times_mean_free_path_1e-16_ohm_m2": 13.3, "lowest_plasma_frequency_eV": 5.84, "highest_plasma_frequency_eV": 5.9, "resistivity_times_mean_free_path_along_best_axis_1e-16_ohm_m2": 12.9, "resistivity_times_mean_free_path_along_worst_axis_1e-16_ohm_m2": 14.1}, "ground_state": {"method": "r²SCAN", "program": "dft", "energy_above_hull_meV_per_atom": 10, "magnetic_order": "none"}, "notes_on_the_results": {"notes": ["The plasma frequency is 5.84 eV in the ab plane and 5.90 along c, with a root mean square of 5.86. On their own k-mesh, these sums have 0.26 states per eV and atom at the Fermi level.", "The resistivity times λ is 12.9 × 10⁻¹⁶ Ω m² in the ab plane and 14.1 along c, with a harmonic mean of 13.3."]}, "run_times": {"this_property": ["r²SCAN single point with band energies, 3 runs (6 atoms, 484 k-points): from 12 s (bands at 225 k-points) to 16 s (bands at 320 k-points) on 4 vCPUs (AMD EPYC), summing to 41 s.", "BoltzTraP2, band interpolation and Boltzmann transport, 2 runs (6 atoms, 7 bands): 12 s (90 irreducible k-points) and 12 s (225 irreducible k-points) on 4 vCPUs (AMD EPYC).", "Together these used 4.3 vCPU-minutes."]}}